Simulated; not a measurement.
{"formula": "CuAsO3", "space_group": "Pmma", "property": "Bader charges", "method": {"name": "r²SCAN+rVV10, with Bader's analysis of the density", "program": "our DFT code", "known_error": "In our tests on over 100 crystals, our DFT code's and VASP's mean charges of an element differed by 0.01 e in the median, and by about 0.3 e at most, in perchlorates, where our DFT code's match a calculation with all the electrons."}, "notes": ["Sites are numbered by element in the order of the structure's list, and are given only where an element's atoms differ by 0.05 e or more.", "A Bader charge is not an oxidation state: in a salt it's usually smaller, and in an alloy it also counts how the atoms share the space.", "Our own script averages the atoms' charges, and gives any maximum of the density on a bond between two like atoms of a non-metal or metalloid to those atoms.", "Electrons between the atoms, as in an electride, count as an atom's unless the density has a maximum there.", "The remaining notes are on the crystal's structure and ground state.", "r²SCAN binds monovalent Cu in oxides too weakly against divalent Cu and the metal, by about 0.1 eV for each Cu atom in our test against measurement. So it makes Cu₂O unstable against CuO and Cu, though the real one is stable.", "Without a U, r²SCAN+rVV10 can turn an insulating oxide or halide with moments into a metal.", "r²SCAN+rVV10 can give a metal moments that are too large, or that the real one lacks, and can choose the wrong order."], "caution": "The crystal's structure or ground state is in some doubt; see the notes after the results.", "structure": {"cell": {"a": 8.278, "b": 6.479, "c": 4.568}, "sites": [["Cu", "4g", 0, 0.2428, 0], ["As", "2e", 0.25, 0, 0.4761], ["As", "2f", 0.25, 0.5, 0.4217], ["O", "4i", 0.0893, 0, 0.2167], ["O", "4j", 0.0836, 0.5, 0.2065], ["O", "4k", 0.25, 0.2904, 0.6393]], "relaxed_in": "r²SCAN+rVV10", "starting_structure": "a calculated one from the Alexandria database"}, "values": {"mean_charges_e": {"Cu": 1.17, "As": 2.37, "O": -1.18}, "charges_of_unlike_sites_e": {"As1": 1.95, "As2": 2.79}, "mean_basin_volumes_Å3": {"Cu": 11.1, "As": 10.0, "O": 13.4}}, "ground_state": {"method": "r²SCAN+rVV10", "program": "our DFT code", "energy_above_hull_meV_per_atom": 122, "magnetic_order": "antiferromagnetic"}, "notes_on_the_results": {"notes": ["The remaining notes are on the crystal's structure and ground state.", "The crystal's relaxation began in space group Pmma with 10 atoms in the primitive cell, and didn't keep that symmetry.", "Against the structure on which the magnetic orders were first compared, the lowest one's relaxation strains the crystal by up to 2.7% and shifts atoms by up to 0.27 Å."]}, "run_times": {"this_property": ["Our DFT code, r²SCAN+rVV10 single point with Bader charges (40 atoms, 192 k-points, spin-polarised): 99 s on 16 vCPUs (AMD EPYC)."]}}